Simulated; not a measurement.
{"formula": "Zr4Ru5In", "space_group": "P4/mmm", "property": "electric field gradients and quadrupole couplings", "method": {"name": "r²SCAN", "program": "dft", "known_error": "In our tests on 74 crystals, 83 quadrupole couplings of various elements lay typically 10% from the measured ones, and within 25% four times in five, though small ones can be far off."}, "notes": ["The gradients are for atoms at rest. Vzz is the tensor's principal value of largest size. A coupling is the size of eQVzz/h, for the isotope's tabulated quadrupole moment Q (Stone, IAEA, INDC(NDS)-0833, 2021). A site's number counts its element's sites in the structure's order.", "Spin–orbit coupling is left out, which can move the gradients at and beside In. In our tests it moved some heavy elements' by next to nothing, and Bi's in Bi₂Se₃ by over half."], "values": {"sites": {"Zr1": {"Vzz_1e21_V_per_m2": null}, "Zr2": {"Vzz_1e21_V_per_m2": 1.47, "asymmetry": 0.0, "isotope": "91Zr", "quadrupole_coupling_size_MHz": 6.25, "highest_NQR_line_MHz": 1.88}, "Ru1": {"Vzz_1e21_V_per_m2": -1.35, "asymmetry": 0.0, "isotope": "101Ru", "quadrupole_coupling_size_MHz": 15.0, "highest_NQR_line_MHz": 4.51}, "Ru2": {"Vzz_1e21_V_per_m2": null}, "Ru3": {"Vzz_1e21_V_per_m2": -4.68, "asymmetry": 0.0, "isotope": "101Ru", "quadrupole_coupling_size_MHz": 52.1, "highest_NQR_line_MHz": 15.6}, "In": {"Vzz_1e21_V_per_m2": -6.29, "asymmetry": 0.0, "Vzz_axis": "along c (towards a neighbouring Zr)", "isotope": "115In", "quadrupole_coupling_size_MHz": 117, "highest_NQR_line_MHz": 19.6}}}, "structure": {"cell": {"a": 3.262, "c": 16.134}, "sites": [["Zr", "2g", 0, 0, 0.1018], ["Zr", "2g", 0, 0, 0.3056], ["Ru", "1c", 0.5, 0.5, 0], ["Ru", "2h", 0.5, 0.5, 0.1998], ["Ru", "2h", 0.5, 0.5, 0.3979], ["In", "1b", 0, 0, 0.5]], "relaxed_in": "r²SCAN", "starting_structure": "a calculated one from the Open Quantum Materials Database"}, "ground_state": {"method": "r²SCAN", "program": "dft", "energy_above_hull_meV_per_atom": 23, "magnetic_order": "none"}, "notes_on_the_results": {"notes": ["In 10²¹ V/m², Vzz comes out as +0.36 (asymmetry 0.00) at Zr1 and −0.56 (asymmetry 0.00) at Ru2. That isn't given as a value, since it changes much with the k-points.", "By Löwdin's projections, In's p orbital along the axis of Vzz holds 0.82 electrons, and the two across it 0.70 each on average. These counts move charge from anions to cations, so they compare only between sites with like neighbours, and to about 0.03 electron. In our tests an imbalance of under 0.2 electron followed the gradient poorly.", "At Zr2, Ru1 and Ru3, a coarser mesh of k-points may change the gradient by up to a quarter, or by 0.04 × 10²¹ V/m² where it is small."]}, "run_times": {"this_property": ["r²SCAN single point with electric field gradients, 2 runs (10 atoms): 13 s (1,176 k-points) and 17 s (2,352 k-points) on 16 vCPUs (AMD EPYC).", "r²SCAN single point (10 atoms, 484 k-points): 25 s on 4 vCPUs (AMD EPYC).", "Together these used 9.7 vCPU-minutes."]}}